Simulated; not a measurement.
{"formula": "Cu2Cd0.25Mn0.75SnS4", "space_group": "I-42m", "property": "random alloy", "of": {"alloy": "Cu2Cd1-xMnxSnS4", "x": 0.75}, "method": {"name": "r²SCAN on a special quasirandom cell of 128 atoms, at 0 K and without the entropy of mixing; the gap is HSE06's without spin–orbit coupling, from that cell's highest filled level to its lowest empty one", "program": "The DFT code, and icet 4.0 for the arrangement", "known_error": "We have no test on such alloys, and in our tests on seven alloys with a gap and no moments, whose interaction parameters were between 0 and 0.25 eV, those lay 0.03 eV from measured or fitted values on average, usually above."}, "notes": ["In our tests two codes' mixing energies differed by up to 1.3 meV per atom, which here would be 0.06 eV in the interaction parameter.", "Without a U, r²SCAN's gap in a compound with moments on an open d shell can be several times too narrow, or missing.", "r²SCAN can choose the wrong magnetic order for an end member, or give one to a crystal that really has none.", "The cell holds only 4 Cd atoms, so it is a rough stand-in for a random alloy.", "The distances are means over each shared site's 4 nearest atoms."], "values": {"band_gap_eV": null, "mixing_energy_meV_per_atom": 0.9, "interaction_parameter_eV_per_shared_site": 0.04, "formation_energy_eV_per_atom": -0.584, "net_spin_moment_μB_per_atom": 0.0, "mean_sizes_of_spin_moments_in_atomic_spheres_μB": {"Mn": 4.15}, "density_g_per_cm3": 4.48, "volume_Å3_per_atom": 20.52, "volume_above_vegards_law_percent": -0.1, "mean_nearest_neighbour_distances_Å": {"Cd–S": 2.53, "Mn–S": 2.42}}, "structure": {"cell": {"a": 5.506, "c": 10.831}, "sites": [["Cu", "4d", 0, 0.5, 0.25], [{"Cd": 0.25, "Mn": 0.75}, "2a", 0, 0, 0], ["Sn", "2b", 0, 0, 0.5], ["S", "8i", 0.2494, 0.2494, 0.364]], "relaxed_in": "r²SCAN", "starting_structure": "one between the relaxed Cu2CdSnS4 and Cu2MnSnS4, both begun in the structure of Cu2CdSnS4, which is a calculated one from the Materials Project"}, "ground_state": {"method": "r²SCAN", "program": "dft", "energy_above_hull_meV_per_atom": 8}, "notes_on_the_results": {"notes": ["Its gap in HSE06 has no value. The magnetic cell is over our size limit for HSE06, of about 1370 valence electrons.", "Among measured and predicted phases the hull is of Cu3SnS4 (I-42m), MnS (F-43m), SnS (Pnma) and CdS (P6_3mc), and lies 7 meV per atom below the end members in this structure, from which the mixing energy is taken.", "The cell's spins were started in the antiferromagnetic order that was found for Cu2MnSnS4. No other start was tried, so a lower state may exist, and a real alloy's spins may be disordered. The mixing energy is taken from each end member's own lowest state, which for Cu2CdSnS4 has no moments.", "The search for the arrangement kept half of the Mn atoms on the sites of each direction of spin, as a random alloy has them on average.", "The structure is the supercell's average, in Cu2CdSnS4's symmetry, and the atoms lie up to 0.10 Å from its sites. A learned potential took the relaxation's first steps, and DFT finished it.", "The formation energy is relative to fcc Cu, antiferromagnetic δ-Mn (lower in r²SCAN than its usual form), hcp Cd, grey Sn and orthorhombic S₈.", "The MnS on the hull lies 45 meV per atom below its usual form, which is in space group Fm-3m (COD 9008675)."]}, "run_times": {"this_property": ["r²SCAN single point, 6 runs (8 atoms): from 3 s (75 k-points) to 8 s (256 k-points) on 4 vCPUs (AMD EPYC 9R45), summing to 34 s.", "r²SCAN single point (128 atoms, 3×3×3 k-mesh, spin-polarised): 35 min on 16 vCPUs (Intel Xeon).", "r²SCAN relaxation (8 atoms, 147 k-points, 4 steps): 13 s on 4 vCPUs (Intel Xeon 6975P-C).", "r²SCAN relaxation (128 atoms, 8 k-points, spin-polarised, 4 steps): 4.4 min on 16 vCPUs (Intel Xeon).", "r²SCAN single point with band energies, 2 runs (8 atoms, 147 k-points): 5 s (bands at 3 k-points) and 18 s (bands at 90 k-points) on 4 vCPUs (AMD EPYC).", "r²SCAN single point with band energies, 2 runs (128 atoms, 3×3×3 k-mesh, spin-polarised): 16 min (bands at 8 k-points) and 34 min (bands at 48 k-points) on 16 vCPUs (Intel Xeon).", "r²SCAN+SOC single point with band energies, 2 runs (8 atoms, 75 k-points): 16 s (with a search for the band edges over many further k-points) and 22 s (bands at 8 k-points) on 4 vCPUs.", "The learned potential PET-OMat, first guess at the structure, which DFT may not use (8 atoms): 9 s on 4 vCPUs (AMD EPYC).", "r²SCAN single point, 7 runs (spin-polarised): from 7 s (8 atoms, 75 k-points, light settings) to 24 s (16 atoms, 64 k-points, light settings) on 4 vCPUs (AMD EPYC), summing to 1.7 min.", "r²SCAN single point, 2 runs (16 atoms, spin-polarised): 12 s (64 k-points, light settings) and 17 s (128 k-points) on 16 vCPUs (AMD EPYC).", "r²SCAN relaxation (8 atoms, 245 k-points, spin-polarised, 5 steps): 10 s on 16 vCPUs (AMD EPYC).", "r²SCAN single point with band energies, 2 runs (16 atoms, 128 k-points, spin-polarised): 17 s (bands at 5 k-points) and 49 s (bands at 141 k-points) on 16 vCPUs (AMD EPYC).", "The learned potential PET-OMat, relaxations of the shaken end members, with the choice of their supercell (128 atoms): 41 s on 4 vCPUs (AMD EPYC).", "icet and the learned potential PET-OMat, search for a special quasirandom structure, and its relaxation to start DFT from, 2 runs (128 atoms): 28 to 45 s each on 4 vCPUs (AMD EPYC).", "Together these used 25 vCPU-hours.", "Of these, the runs added for a random alloy's supercell (methods run: r²SCAN, a learned potential) used 25 vCPU-hours.", "A calculation may also rest on runs that weren't added for it.", "Its runs, timed or not, include those on its pure end members."]}}